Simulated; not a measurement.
{"formula": "BaDy2CuO5", "space_group": "Pnma", "property": "the electronic and static permittivities, Born charges and optical vibrations at Γ", "method": {"name": "the dielectric response, starting from the crystal as relaxed in r²SCAN+D4", "program": "Our DFT code and perhaps", "run_in": "r²SCAN+D4, with PBEsol+U's ε∞", "as_run": ["Our DFT code calculated the vibrations at Γ and the Born charges in r²SCAN+D4, from the forces and the Berry phases with atoms moved, for the relaxed crystal, in its magnetic order and averaged over that order's domains. Perturbation theory here doesn't take that functional with spin, so the electronic permittivity is PBEsol+U's, on the same structure. HSE06 gave no electronic permittivity. One of its runs stopped before its end. So PBEsol stood in, with a U of 7 eV on Cu. In our tests PBEsol+U's value was 8 to 34% above HSE06's in seven magnets, so it doesn't compare well with another crystal's in HSE06."], "by_quantity": ["birefringence: PBEsol+U, on the structure from r²SCAN+D4, of the electrons alone, at long wavelengths; in size", "electronic permittivity: PBEsol+U, on the structure from r²SCAN+D4", "refractive index: PBEsol+U, on the structure from r²SCAN+D4, of the electrons alone, at long wavelengths"], "in_general": "Perturbation theory gives the electronic permittivity and, except in most magnets, the Born charges. Where it can't take the ground state's functional, another stands in. Harmonic vibrations give the ions' part. Against measurements, r²SCAN's electronic permittivity was typically 5% off (HSE06's 2%), at worst 31% high or 66% low, and the top frequency 3%. Across 120 crystals, r²SCAN's static permittivity was typically 4% off below 20, and 21% above. Our DFT code gives the electrons' response and force constants. A repeat uses VASP. Our own scripts take slopes where runs give only forces or Berry phases, impose symmetry and sum rules, find the modes, and apply Gonze and Lee's formulas.", "caveats": ["Our PAW files hold the 4f electrons of Dy in the core, as those of a trivalent ion, so its 4f moments and levels are left out unless a method treats that shell by name."]}, "structure": {"cell": {"a": 12.119, "b": 5.643, "c": 7.116}, "sites": [["Ba", "4c", 0.0949, 0.25, 0.0692], ["Dy", "4c", 0.2119, 0.25, 0.6151], ["Dy", "4c", 0.4256, 0.25, 0.8971], ["Cu", "4c", 0.3393, 0.25, 0.2842], ["O", "4c", 0.3998, 0.25, 0.581], ["O", "8d", 0.0673, 0.507, 0.6651], ["O", "8d", 0.2275, 0.0047, 0.3552]], "relaxed_in": "r²SCAN+D4", "starting_structure": "a measured one from the Crystallography Open Database"}, "values": {"electronic_permittivity": "5.22 (in PBEsol+U, on the structure from r²SCAN+D4)", "static_permittivity": 18.0, "refractive_index": "2.285 (in PBEsol+U, on the structure from r²SCAN+D4)", "birefringence": "0.168 (in PBEsol+U, on the structure from r²SCAN+D4)", "lowest_optical_vibration_at_Γ_in_cm⁻¹": "65 (in r²SCAN+D4)", "highest_vibration_at_Γ_without_the_longitudinal_shift_in_cm⁻¹": "613 (in r²SCAN+D4)", "highest_vibration_at_Γ_with_the_longitudinal_shift_in_cm⁻¹": 616}, "notes_on_the_results": {"notes": ["Our DFT code calculated the vibrations at Γ and the Born charges in r²SCAN+D4, from the forces and the Berry phases with atoms moved, for the relaxed crystal, in its magnetic order and averaged over that order's domains. Perturbation theory here doesn't take that functional with spin, so the electronic permittivity is PBEsol+U's, on the same structure. HSE06 gave no electronic permittivity. One of its runs stopped before its end. So PBEsol stood in, with a U of 7 eV on Cu. In our tests PBEsol+U's value was 8 to 34% above HSE06's in seven magnets, so it doesn't compare well with another crystal's in HSE06.", "Electronic permittivity ε∞, with the ions held: 5.47 along a, 5.48 along b and 4.72 along c, with a mean of 5.22. Well below the gap and above the vibrations, the mean gives a refractive index of 2.285, and the birefringence is 0.168.", "Born charges in e, as means over directions, with their range over an element's sites: Ba +2.80, Dy +3.71 to +4.09, Cu +1.62, O −2.63 to −2.38.", "Static permittivity, with the ions free and the cell held: 17.2 along a, 18.2 along b and 18.5 along c, with a mean of 18.0. Of the 12.8 that the ions add to the mean, 1.92 comes from the vibration at 271 cm⁻¹ (kinetic energy 74% O and 18% Dy), 1.43 from that at 208 cm⁻¹ (41% O, 37% Cu and 23% Dy) and 1.14 from that at 296 cm⁻¹ (82% O). The lowest vibration that adds 0.1 or more is at 95 cm⁻¹ (55% Ba and 40% Dy), and adds 0.19. The polar vibrations' mean frequency, weighted by what each adds and taken over inverse squares, is 170 cm⁻¹.", "Optical vibrations at Γ, without the longitudinal shift, run from 65 to 613 cm⁻¹, and number 105. The lowest one's kinetic energy is 57% Ba and 34% Dy, and the highest one's 100% O. With the field that a long polar wave brings, the highest frequency in any direction is 616 cm⁻¹.", "For comparison, the crystal was relaxed again and calculated wholly in PBEsol, with a U of 7 eV on Cu, without dispersion forces. Its volume there is 0.8% smaller. That gives a mean electronic permittivity of 5.26 and a static one of 19.4, with the lowest vibration at 61 cm⁻¹."]}, "run_times": {"this_calculation": ["Our DFT code, r²SCAN+D4 finite-difference Γ-point phonons with their ground state (72 atoms, 16 k-points, spin-polarised): 5.2 h on 16 vCPUs (AMD EPYC).", "Our DFT code, r²SCAN+D4 single point with Berry-phase polarisation, 55 runs (72 atoms, 48 k-points, spin-polarised): 13 to 67 min each on 16 vCPUs, summing to 28 h.", "Our DFT code, HSE06 single point, unfinished (72 atoms, 8 k-points, spin-polarised): 5.0 h on 16 vCPUs (Intel Xeon).", "Our DFT code, PBEsol+U single point, 4 runs (72 atoms, spin-polarised): from 74 s (16 k-points) to 2.9 min (48 k-points) on 16 vCPUs (AMD EPYC), summing to 8.3 min.", "Our DFT code, PBEsol+U search for the lowest filling of the orbitals (72 atoms, 4 k-points, spin-polarised, light settings): 43 s on 4 vCPUs (AMD EPYC).", "Our DFT code, PBEsol+U single point with band energies, 4 runs (72 atoms, 48 k-points, spin-polarised): from 3.8 min to 6.0 min (both of those: bands at 56 k-points) on 32 vCPUs, summing to 20 min.", "Our DFT code, PBEsol+U single point with band energies, 2 runs (72 atoms, 48 k-points, bands at 31 k-points, spin-polarised): 11 to 14 min each on 16 vCPUs.", "Our DFT code, PBEsol+U DFPT permittivity and Born charges with their ground state (72 atoms, 16 k-points, 128-point k-mesh for the field's response in a reduced basis, spin-polarised): 29 min on 32 vCPUs (AMD EPYC).", "Our DFT code, PBEsol+U relaxation (72 atoms, 16 k-points, spin-polarised, 8 steps): 11 min on 16 vCPUs (AMD EPYC).", "Our DFT code, PBEsol+U DFPT Γ-point phonons, permittivity and Born charges with their ground state (72 atoms, 16 k-points, 128-point k-mesh for the field's response in a reduced basis, spin-polarised): 3.4 h on 32 vCPUs (AMD EPYC).", "Together these used 763 vCPU-hours."]}}